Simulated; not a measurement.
{"material": "amorphous SiO₂/largely crystalline HfO₂ with an oxide layer of 50% Ge and 50% Sr", "family": "dipole layers between amorphous silica and largely crystalline hafnia", "design": {"dopant": "Ge", "codopant": "Sr", "share": 50}, "added_cations_1e14_per_cm2": {"Ge": 3.63, "Sr": 3.63}, "method": "Learned potentials made this structure. NEP89 quenched the two films, and PET-MAD relaxed them, and then, with every mass set to 25 u, melted the middle of the stack at 5000 K, held it at 3200 K for 4.5 ps, cooled it to 1400 K in 9 ps and then to 100 K, and relaxed it. r²SCAN at 500 eV (PAW, Γ point, dipole correction) then relaxed it for up to 12 steps, towards 0.12 eV/Å. Atoms tagged 0 stayed where the potentials put them, and those tagged 2 moved as one body. The undoped stacks' and crystalline oxides' values were calculated beforehand in the DFT code, with the same PAW files. A threshold shift is the vacuum step of a blank, which is the same stack with a layer of HfO₂, less this stack's.", "check_against_measurements": "This method missed its check: for six elements, differences between mean shifts were 0.32 V off, where 0.25 was allowed and predicting no change gives 0.44. That supports a large change's direction, and not its size. The other quantities are unchecked. No measured shift was compared for Ge. Measured with Sr alone, in other stacks: the most negative of five caps of unknown dose (Kirsch et al., Applied Physics Letters, 2008), whose shifts were 0.25 to 0.6 V in size (Sivasubramani et al., VLSI Symposium 2007).", "limits": "There is no silicon channel, gate metal or fixed charge, and the layer was put at the interface by hand. The potentials have no explicit long-range electrostatics. PET-MAD's energies favour large dipoles more than r²SCAN's do, so it probably exaggerates differences between layers. The slab's free faces can set its gap. The melt's height is fixed by an assumed volume for each oxide, which the added thickness mostly repeats.", "note": "This is one small glass. Its step scatters from glass to glass by 0.6 to 1.2 V, depending on the layer, so only the mean of many is a prediction. A state's shares are as the DFT code divides it among the atoms, and another division would give other shares.", "zero_of_the_shifts": "The blank only adds HfO₂ to HfO₂, which should shift nothing, yet its vacuum step lies 0.26 ± 0.05 V from that of the stack with no layer, for an unknown cause. So the zero of these shifts is unsure by about that much, and those from the blank were mostly more negative than the measured ones.", "threshold_shift_of_all_cells_V": {"mean": -0.64, "standard_error": 0.074, "cells": 128, "mean_from_the_stack_with_no_layer": -0.375}, "r2SCAN": {"vacuum_step_hafnia_less_silica_eV": 0.171, "slab_gap_eV": 3.806, "highest_filled_state_shares": {"O": 0.95, "Si": 0.0, "Hf": 0.05, "Ge": 0.0, "Sr": 0.0}, "lowest_empty_state_shares": {"O": 0.62, "Si": 0.07, "Hf": 0.1, "Ge": 0.14, "Sr": 0.06}, "threshold_shift_V": -2.026, "largest_force_left_eV_per_angstrom": 0.11, "dopants": {"Ge": {"effective_coordination_number": 4.63, "oxygen_bond_angstrom": 1.819, "share_of_its_oxygens_on_Si": 0.18, "share_of_its_oxygens_on_Hf": 0.65}, "Sr": {"effective_coordination_number": 4.85, "oxygen_bond_angstrom": 2.509, "share_of_its_oxygens_on_Si": 0.15, "share_of_its_oxygens_on_Hf": 0.75}}, "Si_O_Si_bridges": 46, "oxygens_on_one_Si": 4, "O_O_bonds": 0}, "structure_from_the_learned_potentials": {"cell_angstrom": [10.5, 10.5, 29.0], "elements": "O O O O O O O O O O Si O O Si O Si O Si Si Si O O Si O Si Si O O O O O O O O O Si Si Si Si O O O O Si Si Si Si O O O O O O Si O Si Si Si O Si Si O O O Si O O O O O O O Hf O O Hf O O O Hf Hf O Hf O Hf Hf Hf Hf O Hf O O Hf O O O Hf Hf Hf O O O O O O O O O O O O Hf Hf O Hf Hf O O O Hf O O Hf O O O O O Hf O O O O O O Hf O O Hf O O O O Hf O Ge O Ge Sr O O O Sr Ge O O Sr O Sr O O O Ge O", "tags": "00000010100110011001011100111000000101111111001101010010101110101011111111121122221111221121212211222221111222121122121111112121212212212211222211111111111111111111", "positions_angstrom": [[5.554, 1.892, 6.152], [6.562, 4.452, 5.644], [10.26, 9.547, 7.589], [0.335, 1.472, 8.708], [4.855, 10.169, 7.517], [3.696, 0.195, 5.176], [9.565, 4.608, 11.527], [0.95, 10.071, 5.263], [1.606, 9.158, 12.67], [6.982, 8.707, 7.617], [5.445, 3.518, 6.446], [3.683, 7.838, 13.551], [4.55, 0.91, 11.476], [2.313, 3.588, 6.08], [0.058, 5.784, 7.855], [3.583, 6.995, 9.487], [2.373, 5.677, 12.265], [0.138, 5.9, 6.241], [1.889, 1.726, 8.312], [4.506, 7.755, 12.195], [4.656, 7.613, 8.422], [2.062, 7.054, 8.939], [2.386, 8.726, 14.036], [7.95, 3.713, 9.564], [2.177, 0.62, 5.636], [10.296, 10.442, 8.918], [7.049, 4.233, 11.96], [1.871, 1.045, 11.825], [8.843, 2.167, 11.469], [8.821, 9.131, 5.559], [3.919, 3.954, 5.988], [5.776, 3.847, 8.036], [0.394, 7.495, 5.891], [2.238, 0.575, 7.244], [6.264, 9.827, 5.376], [5.718, 10.28, 11.301], [7.304, 8.705, 6.004], [3.164, 1.689, 11.078], [0.783, 6.077, 9.26], [1.51, 7.575, 14.802], [8.86, 0.112, 9.679], [6.449, 5.8, 9.974], [3.696, 7.918, 10.828], [2.668, 4.744, 10.988], [7.601, 5.665, 6.086], [6.919, 4.729, 8.84], [8.678, 0.592, 11.232], [5.502, 9.033, 12.319], [7.612, 5.646, 7.709], [3.811, 5.473, 10.047], [9.173, 5.46, 5.64], [9.863, 10.412, 12.118], [2.057, 3.175, 7.627], [10.387, 9.056, 6.047], [0.823, 9.816, 10.074], [5.102, 0.3, 6.032], [6.735, 5.785, 11.564], [5.566, 8.991, 8.382], [1.369, 4.726, 9.992], [0.923, 10.21, 11.665], [8.358, 3.63, 11.138], [7.103, 7.134, 5.549], [5.496, 6.46, 12.355], [1.957, 2.213, 5.214], [9.647, 6.214, 11.722], [1.336, 4.87, 5.73], [5.782, 9.631, 9.835], [8.056, 6.698, 11.944], [0.697, 4.312, 14.07], [10.24, 6.783, 10.305], [2.96, 1.582, 9.496], [7.181, 0.284, 11.725], [4.784, 2.799, 18.131], [4.682, 1.621, 16.386], [8.426, 6.908, 20.101], [1.303, 7.226, 22.292], [4.7, 4.562, 19.482], [9.999, 4.316, 18.582], [8.303, 5.86, 23.768], [10.053, 4.561, 23.396], [4.805, 1.977, 22.295], [4.805, 5.857, 23.764], [8.37, 8.142, 18.326], [8.272, 1.644, 20.204], [8.334, 3.142, 18.8], [4.721, 10.158, 16.109], [6.551, 9.81, 23.394], [6.556, 4.564, 23.395], [9.884, 1.803, 18.213], [6.482, 0.372, 19.665], [6.552, 8.337, 22.002], [1.236, 9.843, 19.459], [1.302, 1.975, 22.296], [1.562, 6.937, 20.186], [1.302, 8.666, 23.817], [8.301, 0.608, 23.771], [4.206, 6.036, 16.188], [9.944, 0.264, 19.57], [10.051, 9.811, 23.395], [3.054, 3.086, 22.01], [10.053, 3.087, 22.008], [8.3, 8.666, 23.814], [4.806, 3.417, 23.821], [1.198, 1.772, 20.175], [4.766, 9.686, 20.045], [4.629, 6.954, 20.206], [2.909, 1.987, 18.29], [4.8, 0.608, 23.767], [10.053, 8.337, 22.005], [3.053, 8.338, 22.004], [6.099, 5.707, 15.407], [8.302, 7.225, 22.289], [10.333, 5.92, 19.71], [8.17, 9.632, 19.808], [4.802, 7.225, 22.29], [3.054, 4.561, 23.397], [1.857, 4.62, 19.443], [1.304, 5.856, 23.765], [2.927, 5.438, 14.825], [6.48, 5.614, 19.735], [6.724, 1.966, 18.174], [3.357, 6.674, 18.067], [4.775, 8.303, 18.538], [4.158, 4.195, 16.868], [8.304, 3.418, 23.821], [8.134, 7.213, 16.37], [10.05, 5.808, 21.809], [4.831, 1.732, 20.026], [8.303, 1.974, 22.296], [6.205, 9.794, 17.861], [1.302, 3.415, 23.824], [3.046, 0.559, 21.81], [7.109, 4.662, 17.85], [3.053, 5.81, 21.81], [10.049, 0.559, 21.811], [2.978, 0.378, 19.643], [4.803, 8.665, 23.818], [6.55, 0.559, 21.81], [1.126, 2.998, 18.492], [8.786, 4.448, 15.745], [1.3, 0.606, 23.769], [6.555, 5.809, 21.807], [6.556, 3.088, 22.007], [3.052, 9.812, 23.395], [3.426, 9.774, 17.883], [3.159, 5.815, 19.77], [10.109, 7.143, 18.212], [10.213, 3.483, 15.296], [2.984, 2.94, 15.1], [9.51, 9.716, 17.674], [6.478, 7.18, 18.445], [10.462, 6.651, 13.013], [1.284, 8.588, 17.328], [1.458, 5.92, 13.822], [2.901, 9.923, 14.98], [3.199, 3.272, 11.486], [6.879, 7.938, 14.373], [9.632, 1.949, 14.887], [8.123, 0.729, 16.209], [6.333, 10.082, 15.037], [1.043, 3.313, 16.484], [4.742, 8.021, 16.337], [7.574, 5.547, 16.374], [7.934, 4.321, 20.25]]}, "structure_after_r2SCAN": {"cell_angstrom": [10.5, 10.5, 29.0], "elements": "O O O O O O O O O O Si O O Si O Si O Si Si Si O O Si O Si Si O O O O O O O O O Si Si Si Si O O O O Si Si Si Si O O O O O O Si O Si Si Si O Si Si O O O Si O O O O O O O Hf O O Hf O O O Hf Hf O Hf O Hf Hf Hf Hf O Hf O O Hf O O O Hf Hf Hf O O O O O O O O O O O O Hf Hf O Hf Hf O O O Hf O O Hf O O O O O Hf O O O O O O Hf O O Hf O O O O Hf O Ge O Ge Sr O O O Sr Ge O O Sr O Sr O O O Ge O", "tags": "00000010100110011001011100111000000101111111001101010010101110101011111111121122221111221121212211222221111222121122121111112121212212212211222211111111111111111111", "positions_angstrom": [[5.554, 1.892, 6.152], [6.562, 4.452, 5.644], [10.26, 9.547, 7.589], [0.335, 1.472, 8.708], [4.855, 10.169, 7.517], [3.696, 0.195, 5.176], [9.57, 4.628, 11.46], [0.95, 10.071, 5.263], [1.567, 9.074, 12.646], [6.982, 8.707, 7.617], [5.445, 3.518, 6.446], [3.637, 7.768, 13.536], [4.6, 0.946, 11.422], [2.313, 3.588, 6.08], [0.058, 5.784, 7.855], [3.579, 6.997, 9.492], [2.261, 5.607, 12.277], [0.138, 5.9, 6.241], [1.889, 1.726, 8.312], [4.476, 7.772, 12.188], [4.656, 7.613, 8.422], [2.075, 7.045, 8.899], [2.315, 8.628, 14.034], [7.934, 3.703, 9.558], [2.177, 0.62, 5.636], [10.296, 10.442, 8.918], [7.061, 4.272, 11.957], [1.928, 0.975, 11.823], [8.826, 2.178, 11.463], [8.821, 9.131, 5.559], [3.919, 3.954, 5.988], [5.776, 3.847, 8.036], [0.394, 7.495, 5.891], [2.238, 0.575, 7.244], [6.264, 9.827, 5.376], [5.731, 10.276, 11.302], [7.304, 8.705, 6.004], [3.181, 1.674, 11.064], [0.799, 6.075, 9.252], [1.446, 7.48, 14.803], [8.864, 0.12, 9.677], [6.414, 5.793, 9.953], [3.67, 7.938, 10.819], [2.634, 4.729, 10.994], [7.601, 5.665, 6.086], [6.919, 4.729, 8.84], [8.69, 0.599, 11.235], [5.433, 9.072, 12.342], [7.612, 5.646, 7.709], [3.792, 5.488, 10.087], [9.173, 5.46, 5.64], [9.891, 10.433, 12.101], [2.057, 3.175, 7.627], [10.387, 9.056, 6.047], [0.831, 9.802, 10.055], [5.102, 0.3, 6.032], [6.734, 5.814, 11.538], [5.566, 8.991, 8.382], [1.374, 4.709, 9.948], [0.938, 10.168, 11.654], [8.354, 3.645, 11.134], [7.103, 7.134, 5.549], [5.495, 6.493, 12.324], [1.957, 2.213, 5.214], [9.634, 6.231, 11.686], [1.336, 4.87, 5.73], [5.802, 9.605, 9.841], [8.053, 6.734, 11.85], [0.479, 4.246, 14.097], [10.281, 6.807, 10.296], [2.962, 1.565, 9.484], [7.2, 0.257, 11.726], [4.497, 2.61, 18.21], [4.415, 1.465, 16.46], [8.131, 6.673, 20.15], [1.006, 6.992, 22.347], [4.399, 4.364, 19.54], [9.712, 4.075, 18.649], [8.006, 5.626, 23.823], [9.756, 4.327, 23.452], [4.508, 1.743, 22.35], [4.508, 5.624, 23.819], [8.104, 7.91, 18.405], [7.998, 1.418, 20.257], [8.043, 2.917, 18.867], [4.518, 10.01, 16.215], [6.254, 9.576, 23.449], [6.259, 4.33, 23.45], [9.593, 1.573, 18.232], [6.205, 0.161, 19.728], [6.255, 8.103, 22.057], [0.964, 9.622, 19.528], [1.005, 1.741, 22.351], [1.28, 6.71, 20.228], [1.005, 8.432, 23.872], [8.004, 0.374, 23.826], [3.968, 5.851, 16.251], [9.676, 0.044, 19.63], [9.754, 9.578, 23.45], [2.757, 2.853, 22.065], [9.756, 2.853, 22.064], [8.003, 8.433, 23.869], [4.51, 3.183, 23.876], [0.884, 1.554, 20.208], [4.48, 9.471, 20.109], [4.333, 6.745, 20.256], [2.627, 1.797, 18.348], [4.503, 0.374, 23.822], [9.756, 8.103, 22.06], [2.756, 8.104, 22.06], [5.85, 5.505, 15.467], [8.006, 6.991, 22.344], [10.063, 5.674, 19.77], [7.889, 9.414, 19.86], [4.505, 6.992, 22.345], [2.757, 4.327, 23.452], [1.559, 4.41, 19.464], [1.007, 5.622, 23.82], [2.754, 5.275, 14.831], [6.202, 5.407, 19.796], [6.432, 1.765, 18.245], [3.071, 6.49, 18.107], [4.492, 8.104, 18.605], [3.888, 4.024, 16.942], [8.007, 3.184, 23.876], [7.86, 7.026, 16.452], [9.753, 5.574, 21.864], [4.536, 1.516, 20.082], [8.006, 1.741, 22.352], [5.908, 9.604, 17.931], [1.005, 3.181, 23.879], [2.748, 0.325, 21.865], [6.853, 4.464, 17.89], [2.756, 5.576, 21.865], [9.752, 0.325, 21.866], [2.698, 0.173, 19.698], [4.506, 8.432, 23.873], [6.253, 0.326, 21.865], [0.83, 2.777, 18.523], [8.585, 4.351, 15.755], [1.003, 0.373, 23.824], [6.258, 5.576, 21.862], [6.259, 2.854, 22.062], [2.754, 9.579, 23.45], [3.146, 9.585, 17.935], [2.868, 5.603, 19.821], [9.829, 6.884, 18.268], [9.988, 3.37, 15.29], [2.761, 2.756, 15.177], [9.269, 9.474, 17.746], [6.19, 6.979, 18.502], [10.401, 6.624, 13.013], [1.035, 8.316, 17.43], [1.326, 5.812, 13.839], [2.798, 9.846, 14.953], [3.177, 3.254, 11.458], [6.544, 7.78, 14.562], [9.396, 1.847, 14.854], [7.993, 0.555, 16.256], [6.136, 9.96, 15.14], [0.782, 3.136, 16.504], [4.498, 7.848, 16.374], [7.328, 5.348, 16.427], [7.616, 4.085, 20.308]]}, "run_times": ["melt and quench of 2 cells with the learned potential PET-MAD, 64 runs (164 atoms): 3,518 to 6,139 s each on 4 vCPUs (AMD EPYC).", "r²SCAN relaxation, 128 runs (164 atoms): 112 to 991 s each on 16 vCPUs (AMD EPYC, Intel Xeon).", "HSE06 single point, 4 runs (164 atoms): 433 to 729 s each on 16 vCPUs (AMD EPYC, Intel Xeon)."]}